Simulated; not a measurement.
{"formula": "Co2Fe0.5Mn0.5Al", "space_group": "Fm-3m", "property": "random alloy", "of": {"alloy": "Co2Fe1-xMnxAl", "x": 0.5}, "method": {"name": "r²SCAN on a special quasirandom cell of 64 atoms, at 0 K and without the entropy of mixing", "program": "The DFT code, and icet 4.0 for the arrangement", "known_error": "We have no test on such alloys, and in our tests on eight alloys of two metals, the mixing energy missed the measured or fitted one by 17 meV per atom on average, and by 48 in Cu–Au."}, "notes": ["In our tests on metals, r²SCAN made strong magnets' moments 14% too large on average, and gave moments to many that have no magnetic order, which can also shift a mixing energy.", "The distances are means over each shared site's 8 nearest atoms.", "r²SCAN puts the magnetic metals Cr, Fe and Co too low in energy beside many of their compounds, so one that has been made can seem unstable, most of all where that element is among its competing phases. In our tests, the formation energies of CoSb, Co₂P, Zr₂Co, HfCo₂, FeGe, FeSi and Cr₃Si lay about 0.1 to 0.2 eV per atom above measured ones, but those of Pt's alloys with Cr or Fe (CrPt₃, FePt, FePt₃ and Fe₃Pt) lay about as far below."], "structure": {"cell": {"a": 5.662}, "sites": [["Co", "8c", 0.25, 0.25, 0.25], [{"Fe": 0.5, "Mn": 0.5}, "4a", 0, 0, 0], ["Al", "4b", 0.5, 0.5, 0.5]], "relaxed_in": "r²SCAN", "starting_structure": "one between the relaxed Co2FeAl and Co2MnAl, both begun in the structure of Co2FeAl, which is a calculated one from the Materials Project"}, "values": {"mixing_energy_meV_per_atom": -2.8, "interaction_parameter_eV_per_shared_site": -0.044, "formation_energy_eV_per_atom": -0.377, "net_spin_moment_μB_per_atom": 1.16, "mean_sizes_of_spin_moments_in_atomic_spheres_μB": {"Co": 1.1, "Fe": 2.88, "Mn": 2.99, "Al": 0.1}, "density_g_per_cm3": 7.33, "volume_Å3_per_atom": 11.35, "volume_above_vegards_law_percent": 0.1, "mean_nearest_neighbour_distances_Å": {"Co–Fe": 2.44, "Co–Mn": 2.46}}, "ground_state": {"method": "r²SCAN", "program": "dft", "energy_above_hull_meV_per_atom": 1}, "notes_on_the_results": {"notes": ["Among measured and predicted phases the hull is of Co2FeAl (Fm-3m), CoAl (Pm-3m), MnCo2 (Cmmm) and Mn2Co (I4/mmm), and lies 4 meV per atom below the end members in this structure, from which the mixing energy is taken.", "The mixing energy takes the end members on their usual meshes, and would be −3.3 meV per atom with them on the cell's own k-points. In our tests on small cells of metals, the k-points left errors of up to 4 meV per atom in the mixing energy.", "The cell's spins were started in the ferromagnetic order that was found for Co2FeAl, but any on Mn as they lie in Co2MnAl. No other start was tried, so a lower state may exist, and a real alloy's spins may be disordered. The mixing energy is taken from each end member's own lowest state, which for Co2MnAl is ferromagnetic.", "The structure is the supercell's average, in Co2FeAl's symmetry, and the atoms lie up to 0.03 Å from its sites. A learned potential took the relaxation's first steps, and DFT finished it.", "The formation energy is relative to ferromagnetic fcc Co (lower in r²SCAN than its usual form), ferromagnetic bcc Fe, antiferromagnetic δ-Mn (lower in r²SCAN than its usual form) and fcc Al."]}, "run_times": {"this_property": ["r²SCAN single point, 7 runs: from 4 s (4 atoms, 1,024 k-points, light settings) to 24 s (8 atoms, 512 k-points, spin-polarised, light settings) on 4 vCPUs (Intel Xeon), summing to 88 s.", "r²SCAN single point (16 atoms, 256 k-points, spin-polarised, light settings): 9 s on 16 vCPUs (Intel Xeon).", "r²SCAN relaxation (4 atoms, 9×9×9 k-mesh, spin-polarised, 7 steps): 15 s on 4 vCPUs (Intel Xeon).", "r²SCAN relaxation, 3 runs (spin-polarised): from 6 s (4 atoms, 17×17×17 k-mesh, 5 steps) to 11 s (8 atoms, 392 k-points, 7 steps) on 16 vCPUs (Intel Xeon), summing to 25 s.", "r²SCAN single point, 3 runs (spin-polarised, light settings): from 7 s (4 atoms, 1,024 k-points) to 5.5 min (8 atoms, 512 k-points) on 4 vCPUs, summing to 5.9 min.", "r²SCAN single point with band energies, 2 runs (4 atoms, 17×17×17 k-mesh, spin-polarised): 11 s (bands at 5 k-points) and 19 s (bands at 145 k-points) on 4 vCPUs (Intel Xeon).", "The learned potential PET-OMat, first guess at the structure, which DFT may not use (4 atoms): 7 s on 4 vCPUs (AMD EPYC).", "r²SCAN single point, 13 runs: from 5 s (4 atoms, 1,024 k-points, light settings) to 19 s (8 atoms, 864 k-points, spin-polarised) on 4 vCPUs (AMD EPYC), summing to 2.3 min.", "r²SCAN single point, 3 runs (spin-polarised): from 10 s (16 atoms, 256 k-points, light settings) to 7.0 min (64 atoms, 5×5×5 k-mesh) on 16 vCPUs (AMD EPYC), summing to 7.5 min.", "r²SCAN relaxation (4 atoms, 1,024 k-points, spin-polarised, 4 steps): 9 s on 4 vCPUs (AMD EPYC).", "r²SCAN relaxation, 8 runs (spin-polarised): from 7 s (8 atoms, 500 k-points, 6 steps) to 6.3 min (64 atoms, 4×4×4 k-mesh, 4 steps) on 16 vCPUs (AMD EPYC), summing to 7.7 min.", "r²SCAN single point with band energies, 2 runs (4 atoms, 17×17×17 k-mesh, spin-polarised): 15 s (bands at 5 k-points) and 18 s (bands at 145 k-points) on 4 vCPUs (AMD EPYC).", "The learned potential PET-OMat, relaxations of the shaken end members, with the choice of their supercell (64 atoms): 21 s on 4 vCPUs (AMD EPYC).", "icet and the learned potential PET-OMat, search for a special quasirandom structure, and its relaxation to start DFT from (64 atoms): 18 s on 4 vCPUs (AMD EPYC).", "Together these used 5.0 vCPU-hours.", "Its runs, timed or not, include those on its pure end members."]}}